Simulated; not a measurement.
{"formula": "LiBaAs", "space_group": "P-6m2", "property": "point defect", "of": {"defect": "interstitial H"}, "method": {"name": "DD-RSH-CAM supercell at one k-point, with the atoms held where r²SCAN+rVV10 left them after a search in PBEsol, and corrected for its size", "program": "VASP 6.6.1, with our DFT code for the band gap and the permittivities, our DFT code for the step to the valence-band top, and pydefect 0.10.1 for the correction", "known_error": "Hydrogen's levels were 0.13 eV from measured ones on average in eight semiconductors. Any check of this hybrid's levels against measurement, here or in the notes, used r²SCAN's step from the supercell's highest filled level to the valence-band top. None was repeated with the hybrid's own step, which is used here. That step is calculated in our DFT code, and is taken to be the same in VASP."}, "notes": ["Charges from +1 to −1 were calculated, in a supercell of 48 atoms whose images lie 11.9 Å apart. There, at one mean-value k-point, away from Γ, VASP relaxed ten defect structures with PBEsol, and then, with r²SCAN+rVV10, the best at each charge that the defect held. A relaxation stops, often at its first step in the second functional, once it is predicted to gain under 4 meV more in the first or 8 meV in the second, and that gain is counted. One that runs out of steps may have up to 50 meV left. The size correction (after Kumagai and Oba) uses a static permittivity of 14 to 31 by axis.", "Only its likeliest places were calculated, so a lower one may have been missed. Only the nearest neighbours are listed, so longer bonds may be left out.", "The remaining notes are on the crystal's structure and ground state.", "A real form can lie above another if it is made at high pressure or temperature. DFT can also misrank two forms, as r²SCAN puts rutile above anatase, and hcp Co above bcc."], "caution": "The crystal's structure or ground state is in some doubt; see the notes after the results.", "structure": {"cell": {"a": 4.506, "c": 4.571}, "sites": [["Li", "1a", 0, 0, 0], ["Ba", "1d", "1/3", "2/3", 0.5], ["As", "1e", "2/3", "1/3", 0]], "relaxed_in": "r²SCAN+rVV10", "starting_structure": "a calculated one from the Materials Project"}, "values": {"host_band_gap_eV": 1.34, "stable_charges": [1, -1], "transition_levels": [{"charges": "+1/-1", "above_valence_band_eV": 0.34, "below_conduction_band_eV": 0.99}]}, "ground_state": {"method": "r²SCAN+rVV10", "program": "our DFT code", "energy_above_hull_meV_per_atom": 44, "magnetic_order": "none"}, "notes_on_the_results": {"notes": ["VASP then ran DD-RSH-CAM on three of the defect's structures and on the perfect cell, with the atoms held. Those are the states that were stable in r²SCAN or might become so, and the hybrid hasn't tested any other charge. The valence-band top is the perfect cell's highest level, moved by DD-RSH-CAM's own step from its k-point to the true top, and the gap of 1.3 eV is DD-RSH-CAM's by our DFT code. The step from the perfect cell's highest filled level to the valence-band top is 0.41 eV, by two DD-RSH-CAM runs in our DFT code on r²SCAN+rVV10's structures: the perfect supercell at its one k-point, and the crystal's own cell on a k-mesh. Having only one k-point shifts that level, usually downwards through the exact exchange, and counting the step from it cancels that error. DD-RSH-CAM's share of exact exchange falls from 100% at short range to 12% at long range, which is the inverse of the crystal's electronic permittivity, and is half way between at 0.4 Å.", "As the Fermi level rises through the gap, the defect's charge goes from +1 to −1. (+1/−1) lies 0.34 eV above the valence-band top and 0.99 eV below the conduction-band bottom. It takes more than one electron at once (negative U), and there the charge 0 lies 0.33 eV higher by a hydrogen-like estimate.", "Counting from the valence-band top, the study from r²SCAN+rVV10's energies, in HSE06's gap of 1.2 eV, has (+1/−1) at 0.21 eV. That puts (+1/−1) 1.01 eV below HSE06's conduction-band bottom.", "At a charge of +1, it has 1 As at 1.58 Å. At a charge of −1, it has 2 Li at 1.96 Å and 3 Ba at 2.56 Å.", "The remaining notes are on the crystal's structure and ground state.", "The crystal lies 44 meV per atom above another structure of this formula, one built by analogy with a form of LiBaP, in space group P6_3/mmc.", "At its size, the gap in r²SCAN+rVV10 is typically 20 to 40% too narrow, by our tests, and can be under half the real one."]}, "run_times": {"this_property": ["Our DFT code, r²SCAN DFPT permittivity and Born charges with their ground state (3 atoms, 7×7×7 k-mesh, further k-points of its own for the field's response): 51 s on 4 vCPUs (AMD EPYC).", "Our DFT code, RPA@r²SCAN dielectric matrix at one q-point with its ground state (3 atoms, 2×2×2 k-mesh, 722 empty bands, 150 eV screening cutoff): 10 s on 4 vCPUs (Intel Xeon).", "Our DFT code, DD-RSH-CAM single point (3 atoms, 6×6×6 k-mesh): 25 s on 16 vCPUs (Intel Xeon).", "Our DFT code, DD-RSH-CAM's screened stand-in single point with band energies (3 atoms, 6×6×6 k-mesh, bands at 1 k-point): 12 s on 16 vCPUs (AMD EPYC).", "Our DFT code, r²SCAN single point, 2 runs (3 atoms): 7 s (5×5×5 k-mesh) and 7 s (8×8×8 k-mesh) on 4 vCPUs (AMD EPYC).", "Our DFT code, r²SCAN single point with band energies, 2 runs (3 atoms, 7×7×7 k-mesh): 7 s (bands at 3 k-points) and 11 s (bands at 133 k-points) on 4 vCPUs (AMD EPYC).", "Our DFT code, HSE06 single point with band energies (3 atoms, 6×6×6 k-mesh, bands at 1 k-point): 21 s on 16 vCPUs (AMD EPYC).", "Our DFT code, r²SCAN single point with band energies (3 atoms, 7×7×7 k-mesh, bands at 4 k-points): 8 s on 4 vCPUs (Intel Xeon).", "Our DFT code, r²SCAN DFPT Γ-point phonons, permittivity and Born charges with their ground state (3 atoms, 7×7×7 k-mesh, further k-points of its own for the field's response): 59 s on 4 vCPUs (Intel Xeon).", "pydefect, finite-size charge corrections, 13 runs: 2 to 3 s each on 4 vCPUs (AMD EPYC), summing to 31 s.", "Our DFT code, DD-RSH-CAM single point of the perfect supercell for the step to the valence-band top (48 atoms, 1 k-point): 9 s on 16 vCPUs (Intel Xeon).", "Our DFT code, DD-RSH-CAM single point with band edges for the step to the valence-band top (3 atoms, 294 k-points): 5 s on 16 vCPUs (Intel Xeon).", "Its runs, timed or not, include those on the perfect crystal, and the semilocal search for the defect's structures."]}}